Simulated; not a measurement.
{"formula": "ZnMo2O7", "space_group": "P2_1", "property": "orbital make-up of the electronic states", "method": {"name": "r²SCAN, with Löwdin's projections of the states", "program": "our DFT code", "known_error": "In our tests on 61 crystals, our DFT code and VASP agreed within 0.05 eV on a centre and 1 point on a share nine times in ten, but another choice of orbitals often changes a share by 10 to 60% of itself, and typically moves a centre by 0.1 eV, or by 0.3 for an early metal's d and 0.7 for a metal's p."}, "notes": ["Our DFT code projects the states on free atoms' orbitals, made orthogonal by Löwdin's method, and our own script averages over energy, so counts and shares are approximate.", "A shell's centre is the mean energy of the middle 80% of its filled states, over all its element's atoms, and its marks are the means around their 10% and 90% points. Its count includes its share of the bonds, so a formally empty shell has one too.", "What a shell has below the lowest energy that is counted, as in the 2s bands of N, O and F, is left out, so its count can be short.", "In our tests against measurement (in arXiv:1505.05245 and arXiv:2007.11150), r²SCAN put the d states of Zn and Cd 1.6 to 3.2 eV too high.", "Energies are from the valence-band top, and states are counted down to −12 eV, or −17 for Zn 3d. A shell may have gaps between its marks, so its centre is a mean and needn't be a level. Weight in a distant band can pull a mark far out, and the centre too.", "The shares of the highest filled and the lowest empty state are means over any states that are degenerate with them. Those within 0.3 eV can differ, since a flatter band nearby can outweigh that state.", "The rest of the states lies in shells that aren't named, such as most elements' outer s, or in no orbital, as between the atoms. Most metals' empty p shells aren't projected on, so their neighbours' counts and shares take in part of that weight.", "The remaining notes are on the crystal's structure and ground state.", "In a wide-gap oxide of Ti, V, Nb, Ta, Mo or W, the gap in r²SCAN is typically 0 to 15% below the measured edge of absorption, by our tests."], "caution": "The crystal's structure or ground state is in some doubt; see the notes after the results.", "values": {"filled_shells": {"Zn 3d": {"electrons_per_atom": 9.9, "centre_eV": -3.9, "lower_mark_eV": -5.1, "upper_mark_eV": -1.6}, "Mo 4d": {"electrons_per_atom": 3.4, "centre_eV": -3.85, "lower_mark_eV": -5.4, "upper_mark_eV": -2.2}, "O 2p": {"electrons_per_atom": 4.8, "centre_eV": -2.25, "lower_mark_eV": -4.9, "upper_mark_eV": -0.5}}, "shares_within_0.3_eV_of_the_valence_band_top_percent": {"O 2p": 82, "Zn 3d": 14, "Mo 4d": 2, "the rest": 3}, "shares_within_0.3_eV_of_the_conduction_band_bottom_percent": {"Mo 4d": 58, "O 2p": 35, "the rest": 7}, "shares_of_the_highest_filled_state_percent": {"O 2p": 78, "Zn 3d": 19, "Mo 4d": 1, "the rest": 3}, "shares_of_the_lowest_empty_state_percent": {"Mo 4d": 59, "O 2p": 35, "the rest": 6}}, "structure": {"cell": {"a": 5.303, "b": 8.843, "c": 7.757, "beta": 84.76}, "sites": [["Zn", "2a", 0.148, 0, 0.3988], ["Mo", "2a", 0.3249, 0.4749, 0.8893], ["Mo", "2a", 0.3853, 0.6155, 0.3385], ["O", "2a", 0.0248, 0.5058, 0.8195], ["O", "2a", 0.1965, 0.4894, 0.4658], ["O", "2a", 0.2543, 0.7882, 0.409], ["O", "2a", 0.3099, 0.0889, 0.5983], ["O", "2a", 0.4023, 0.2853, 0.8654], ["O", "2a", 0.3266, 0.5333, 0.1191], ["O", "2a", 0.4558, 0.0772, 0.244]], "relaxed_in": "r²SCAN", "starting_structure": "a calculated one from the Alexandria database"}, "ground_state": {"method": "r²SCAN", "program": "our DFT code", "energy_above_hull_meV_per_atom": 52, "magnetic_order": "none"}, "notes_on_the_results": {"notes": ["The remaining notes are on the crystal's structure and ground state.", "The crystal's relaxation moved far from the starting structure."]}, "run_times": {"this_property": ["Our DFT code, r²SCAN single point with density of states (20 atoms, 60 k-points, 539-point k-mesh for the density of states): 82 s on 16 vCPUs (AMD EPYC)."]}}